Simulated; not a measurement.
{"fragment": "Ti(CH3NCH2)(N(CH3)2)", "formula": "TiC4H11N2", "face": "γ-TiAl(110)", "about": "Part of a network of reactions for the thermal atomic layer deposition of TiAl on itself. The slab was cut from the crystal at rev-vdW-DF2's lattice (a = 2.808, c = 4.064 Å), and is 8.4 Å thick, with its lowest 57% of atoms held and Al outermost. Its indices are those of the usual four-atom cell, whose a is √2 times that one. In rev-vdW-DF2 it had the lowest surface energy, by only 1 to 3%, of 8 endings of 5 low-index faces that aren't polar, each in its smallest cell, at chemical potentials midway between those of the film's equilibria with its two neighbouring solids. In rev-vdW-DF2's tests of this slab with Cl, CO and an adatom, a finer k-mesh than the energies' moved an energy of adsorption by up to 0.02 eV (1.3%), a wider cell (where the site was the same) by 0.02 eV (1.4%), and more held layers by 0.09 eV (6.0%), where the percentages are of those energies' mean size. The film is taken to be this form of the crystal, though it may grow in another, or be amorphous. The clean slab has no moment in rev-vdW-DF2, but r²SCAN+rVV10 has a magnetic state that is 5 meV an atom lower, which isn't used.", "method": "Plane-wave PAW DFT. rev-vdW-DF2 made the structures and vibrations, from starts that learned potentials proposed, and r²SCAN+rVV10, optB88-vdW and RPBE are single points on those structures. optB88-vdW is close kin to rev-vdW-DF2, so their agreement shows little, and RPBE has no dispersion, so it binds large fragments too weakly. A star marks what is adsorbed. Each fragment is alone in its cell on a clean face, where a film that grows is crowded and rough. Energies are electronic, with no zero-point energy unless they say so. The slab is Al48Ti36, with its lowest 48 atoms held, in a cell of 1.37 nm² by 25 Å, with a dipole correction. Its k-mesh is 2×2 shifted for structures and 3×3 for energies, which are extrapolated from a Gaussian smearing of 0.2 eV. Each energy had a search for lower electronic states. rev-vdW-DF2's also tested for a magnet, and the other methods have spin only where it found one. Free molecules and solids were relaxed in rev-vdW-DF2 too, in cells and meshes of their own, and each method has one cutoff for them and the slab. Atoms count as bonded within 1.22 times the sum of their covalent radii plus 0.1 Å, and hollows of different stacking aren't told apart. Wavenumbers are with the slab held still, so by the reduced mass the stretch of a bond to one of its atoms is too low, by up to about half where that atom is much the lighter.", "search": "The learned potential PET-MAD relaxed 112 starts, which were made by docking it at random sites. It then tried 96 changes to the lowest. Another learned potential relaxed 144 more starts. DFT relaxed 5 of the proposed structures.", "known_errors": ["Against 9 binding energies of H, O and small molecules on Ru, Rh and Ir, derived from measurements, the mean absolute error was 0.33 eV (29% of the mean size) in rev-vdW-DF2, 0.49 (43%) in r²SCAN+rVV10, 0.33 (29%) in optB88-vdW and 0.29 (25%) in RPBE. In rev-vdW-DF2, all of them were too strong. RPBE's error is mostly that of NH₃ and two alkanes, which it binds too weakly or not at all. In rev-vdW-DF2, 7 differences between them of over 0.2 eV (0.61 on average) were 25% off, and 100% had the right sign. So rev-vdW-DF2 missed our pass mark (0.2 eV and 25%, with differences under 50% off and 85% right in sign). Trends between faces are barely tested. No measured case had a halogen, a precursor or a large ligand, or was on Mo or a compound.", "In all 26 whole reactions that were checked against tabulated enthalpies (of metal halides, carbonyls and RuO₄), all four methods put the way from the gaseous precursor to the film too far uphill, by a mean 1.6 to 1.9 eV a molecule (47% to 57% of the mean size). Their spread doesn't show this error, and how it's shared among the steps is unknown.", "A random 75 early fragments were searched again, about three times as hard and from another seed. In rev-vdW-DF2 that found a state over 0.1 eV lower (3% of a mean formation energy) in 6 of them, by at most 0.8 eV. The larger ones among them had had about 50 to 65 starts on PET-MAD, where later ones have 112."], "first_starts_that_became_something_else_on_PET-MAD": {"Ti(N(CH3)2)* + CH3NCH2*": 1}, "formation_energy_eV": {"reaction": "Ti(solid) + 4 CH4(g) + 2 NH3(g) → Ti(CH3NCH2)(N(CH3)2)* + 5.5 H2(g)", "rev-vdW-DF2": 1.38, "r²SCAN+rVV10": 1.67, "optB88-vdW": 1.21, "RPBE": 3.32, "range": "2.11 eV, 111% of their mean size (0.46 eV without RPBE)", "signs": "agree"}, "in_rev-vdW-DF2": {"bonded": "Ti to 4 Al and 1 Ti; C to 1 Al; N to 1 Al (×2)", "bonds_to_the_slab_Å": {"Ti1–Ti(s)": [2.58], "Ti1–Al(s)": [2.7, 2.78, 2.83, 2.92], "C2–Al(s)": [2.23], "N5–Al(s)": [1.96], "N14–Al(s)": [2.02]}, "own_bonds_Å": {"Ti1–C2": 2.21, "Ti1–N5": 2.06, "C2–N5": 1.45, "N5–C6": 1.46, "Ti1–N14": 2.11, "C10–N14": 1.48, "N14–C15": 1.47}, "bader_charge_e": -1.08, "bader_charges_e": {"Ti1": 1.05, "C2": -0.33, "N5": -1.38, "C6": 0.33, "C10": 0.28, "N14": -1.36, "C15": 0.3}, "work_function_eV": {"clean": 4.29, "with_it": 3.5}, "d_band_centre_of_the_bonded_atoms_when_clean_eV": 1.13, "largest_move_of_a_slab_atom_Å": 0.18, "poses_and_their_eV_above_it_on_the_structures_mesh": [["Ti to 4 Al and 1 Ti; C to 1 Al; N to 1 Al (×2)", 0.0], ["Ti to 4 Al and 1 Ti; N to 1 Al (×2)", 0.35]], "structure_Å": "Ti1 0.00 0.00 1.26; C2 -2.00 0.40 2.10; H3 -1.59 0.85 3.03; H4 -3.08 0.61 2.06; N5 -1.66 -1.01 1.96; C6 -1.71 -1.86 3.14; H7 -1.15 -1.42 3.98; H8 -2.75 -2.02 3.47; H9 -1.27 -2.84 2.90; C10 1.13 2.22 2.79; H11 0.34 2.72 2.21; H12 1.93 2.96 2.96; H13 0.72 1.94 3.78; N14 1.65 1.04 2.07; C15 2.65 0.36 2.92; H16 3.46 1.06 3.19; H17 3.09 -0.49 2.38; H18 2.19 -0.01 3.86; Ti(s) 0.05 -0.09 -1.32; Al(s) 2.20 1.31 0.15; Al(s) -2.03 1.35 0.08; Al(s) -2.05 -1.58 0.12; Al(s) 2.12 -1.53 -0.05"}, "run_times": ["a search for a fragment's poses with the learned potential PET-MAD (102 atoms): 816 s on 16 vCPUs (AMD EPYC).", "relaxations with a learned potential, and not DFT (102 atoms): 40 s on one shared H100.", "rev-vdW-DF2 relaxation of a slab, 6 runs (84 to 102 atoms): 24 to 347 s each on 16 vCPUs (AMD EPYC).", "rev-vdW-DF2 single point on a slab, with a search for lower electronic states, 3 runs (84 to 102 atoms): 22 to 458 s each on 16 vCPUs (AMD EPYC, Intel Xeon).", "r²SCAN+rVV10 single point on a slab, with a search for lower electronic states, 2 runs (84 to 102 atoms): 85 to 131 s each on 16 vCPUs (AMD EPYC).", "optB88-vdW single point on a slab, with a search for lower electronic states, 2 runs (84 to 102 atoms): 35 to 50 s each on 16 vCPUs (AMD EPYC).", "RPBE single point on a slab, with a search for lower electronic states, 2 runs (84 to 102 atoms): 26 to 39 s each on 16 vCPUs (AMD EPYC).", "rev-vdW-DF2 force constants of an adsorbate by finite differences in the DFT code, 3 runs (102 atoms): 713 to 909 s each on 16 vCPUs (AMD EPYC, Intel Xeon)."]}